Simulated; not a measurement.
{"formula": "Pd5Cu2Au5", "space_group": "C2/m", "property": "relaxed structure and formation energy", "method": {"name": "r²SCAN", "program": "dft", "known_error": "On alloys and other crystals with few anions or none in our tests, it missed measured formation enthalpies by 0.05 eV per atom and volumes by 1.5% on average. Its competing phases and elements may have used any of our builds. Put on one zero, their energies agreed within 0.13 meV per atom in nine of ten, but about one magnetic run in fifty ended in another state."}, "notes": ["A learned potential took the relaxation's first steps, and DFT finished it. No distortion of lower symmetry was looked for, except any that an order of spins or orbitals brings, so the crystal may be unstable against one.", "The values with spin–orbit coupling rest on a further run, with no atom moved. All the others leave it out.", "The hull is built from a list of measured and predicted phases of these elements, in the same method. Most of those were relaxed by a learned potential and then loosely by DFT, which in a few left the potential's cell as it was.", "In our tests the cohesive energies of 22 transition metals missed by 0.4 eV per atom on average, and a compound carries its elements' errors in proportion.", "The states at the Fermi level are averaged over about 0.1 eV.", "A label such as Pd1 counts that element's sites, in the structure's order.", "The formation energy is relative to fcc Pd (ferromagnetic in r²SCAN, unlike the real metal; the moments lower that metal by about 10 meV per Pd atom), fcc Cu and fcc Au.", "Our list of phases has no other structure of this formula, so none was compared."], "structure": {"cell": {"a": 12.029, "b": 3.956, "c": 8.776, "beta": 117.46}, "sites": [["Pd", "2a", 0, 0, 0], ["Pd", "4i", 0.0912, 0, 0.7647], ["Pd", "4i", 0.1673, 0, 0.5002], ["Cu", "4i", 0.3344, 0, 0.0012], ["Au", "2d", 0, 0.5, 0.5], ["Au", "4i", 0.2484, 0, 0.2348], ["Au", "4i", 0.4201, 0, 0.7565]], "relaxed_in": "r²SCAN", "before_relaxation": {"source": "a calculated one from the Alexandria database", "space_group": "C2/m", "cell": {"a": 12.15, "b": 3.99, "c": 8.926, "beta": 117.42}, "sites": [["Pd", "2a", 0, 0, 0], ["Pd", "4i", 0.0907, 0, 0.7639], ["Pd", "4i", 0.1674, 0, 0.5001], ["Cu", "4i", 0.334, 0, 0.0013], ["Au", "2d", 0, 0.5, 0.5], ["Au", "4i", 0.2485, 0, 0.2359], ["Au", "4i", 0.4201, 0, 0.7562]]}}, "values": {"formation_energy_eV_per_atom": -0.112, "energy_above_hull_meV_per_atom": 17, "cohesive_energy_eV_per_atom": 3.9, "band_gap_eV": 0.0, "states_at_fermi_level_per_eV_per_atom": 0.41, "unenhanced_sommerfeld_coefficient_mJ_per_K2_per_mol_of_atoms": 0.97, "density_g_per_cm3": 14.73, "volume_Å3_per_atom": 15.44, "magnetic_order": "none", "formation_energy_with_spin_orbit_eV_per_atom": -0.121, "band_gap_with_spin_orbit_eV": 0.0, "states_at_fermi_level_with_spin_orbit_per_eV_per_atom": 0.43, "dimensions_of_bonding": 3, "is_polar": false, "nearest_neighbours_Å": {"Cu–Au": 2.69, "Pd–Cu": 2.69, "Pd–Au": 2.74, "Pd–Pd": 2.75}, "neighbours": {"Pd1": "6 Au at 2.74 Å, 2 Pd at 2.75 Å and 4 Cu at 2.81 Å [cuboctahedron]", "Pd2": "3 Cu at 2.69 Å, 3 Pd (1 at 2.75, 1 at 2.86 and 1 at 2.90 Å) and 6 Au (2 at 2.76, 2 at 2.83 and 2 at 2.86 Å) [cuboctahedron]", "Pd3": "4 Pd (2 at 2.81, 1 at 2.86 and 1 at 2.90 Å) and 8 Au at 2.81 to 2.91 Å [cuboctahedron]", "Cu": "5 Au at 2.69 to 2.78 Å, 5 Pd (3 at 2.69 and 2 at 2.81 Å) and 2 Cu at 2.83 Å [cuboctahedron]", "Au1": "8 Pd (4 at 2.82 and 4 at 2.86 Å) and 4 Au (2 at 2.83 and 2 at 2.84 Å) [cuboctahedron]", "Au2": "3 Cu (1 at 2.69 and 2 at 2.70 Å), 6 Pd at 2.74 to 2.91 Å and 3 Au (1 at 2.84 and 2 at 2.86 Å) [cuboctahedron]", "Au3": "2 Cu at 2.73 and 2.78 Å, 7 Pd (2 at 2.74, 2 at 2.81 and 3 at 2.83 Å) and 3 Au (1 at 2.83 and 2 at 2.86 Å) [cuboctahedron]"}, "lowest_mixture_of_other_formulas": [{"formula": "Pd3Cu2Au3", "space_group": "Immm", "share_of_atoms": 0.667, "formation_energy_eV_per_atom": -0.138, "structure_is_from": "OQMD"}, {"formula": "PdAu", "space_group": "I4_1/amd", "share_of_atoms": 0.333, "formation_energy_eV_per_atom": -0.111, "structure_is_from": "our own calculations"}], "energy_above_that_mixture_meV_per_atom": 17}, "notes_on_the_results": {"notes": ["The relaxed crystal is itself among the listed phases, one from Alexandria.", "No lower state came from starting with parallel spins."]}, "run_times": {"relaxation_and_ground_state": ["The learned potential PET-MAD, first guess at the structure, which DFT may not use (12 atoms): 16 s on 4 vCPUs (AMD EPYC).", "r²SCAN single point, 2 runs (12 atoms): 15 s (200 k-points, light settings) and 17 s (54 k-points, spin-polarised) on 4 vCPUs (AMD EPYC).", "r²SCAN single point, 3 runs (12 atoms): from 11 s to 14 s (both of those: 200 k-points, spin-polarised, light settings) on 16 vCPUs (AMD EPYC), summing to 38 s.", "r²SCAN relaxation, 2 runs (12 atoms, 5 steps): 13 s (240 k-points) and 28 s (525 k-points) on 16 vCPUs (AMD EPYC).", "r²SCAN single point with band energies (12 atoms, 240 k-points, bands at 314 k-points): 27 s on 16 vCPUs (AMD EPYC).", "r²SCAN single point with density of states (12 atoms, 108 k-points, 864-point k-mesh for the density of states): 15 s on 16 vCPUs (AMD EPYC).", "r²SCAN+SOC single point with density of states (12 atoms, 108 k-points, 864-point k-mesh for the density of states): 65 s on 16 vCPUs (AMD EPYC).", "Together these used 53 vCPU-minutes."]}}